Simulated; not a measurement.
{"material": "β-Al₁.₂₅Ga₀.₇₅O₃/β-Al₀.₇₅Ga₁.₂₅O₃ on β-Al₁.₂₅Ga₀.₇₅O₃(010)", "family": "junctions of β-Ga₂O₃'s alloys", "design": {"substrate": "beta-Al1.25Ga0.75O3", "face": "010", "first": "beta-Al1.25Ga0.75O3", "second": "beta-Al0.75Ga1.25O3"}, "junction": "β-Al₁.₂₅Ga₀.₇₅O₃/β-Al₀.₇₅Ga₁.₂₅O₃ on β-Al₁.₂₅Ga₀.₇₅O₃(010)", "structure": "β-gallia", "substrate": "β-Al₁.₂₅Ga₀.₇₅O₃", "face": "(010)", "method": {"program": "dft", "version": "0.2.0 for most permittivities and relaxations of superlattices", "settings": "PAW at 520 eV. Each layer is relaxed in r²SCAN as a strained bulk crystal. Its band edges are those of a dielectric-dependent hybrid, which is PBE0 with its share of exact exchange set once to the inverse of the layer's electronic permittivity in r²SCAN. r²SCAN adds the shifts from a finer k-mesh and from spin–orbit coupling. The potentials at the atoms of an r²SCAN superlattice line up the two layers, whose middles are held while the interfaces relax, and the barriers are the mean of its two interfaces'."}, "check_against_measurements": {"summary": "The barrier for electrons was compared with 10 measured junctions of β-(Al,Ga)₂O₃ on β-Ga₂O₃ (Bhuiyan et al., 2020, 2021 and 2023; Wakabayashi et al., 2018), each a valence offset from photoemission plus measured gaps, with up to 52% Al, which was rounded to eighths. Its mean error was 0.07 eV in a value and 0.12 eV in a change between two junctions, but nine of the ten come from one laboratory and are uncertain by 0.15 to 0.2 eV, and four are on (100), which isn't offered here since its calculated value depends by up to 0.2 eV on where the alloy's cell is cut. The barrier for holes, on which the type of alignment rests, failed its check, and the face's effect, alloys with In or more Al, other substrates and the gaps are unchecked.", "properties": {"barrier for electrons": {"bar": "met", "least_change_taken_as_resolved": "0.2 eV"}}, "failed": {"barrier for holes": "an error in a change of 0.133 eV, against a bar of 0.06 and 0.125 for predicting no change"}}, "warnings": "An alloy is one small ordered cell, the interfaces are undoped, and the atoms don't vibrate. Whether a layer could be grown, or would relax its strain, separate or take another structure, is untested.", "definitions": "The barrier for electrons is the second layer's conduction edge less the first's, and that for holes is the first's valence edge less the second's. Of the four methods, the last is the result, and the only one that the check against measurements speaks of. The substrate only sets the lattice in the plane. Strain is positive under tension, against a lattice that in an alloy is interpolated linearly between calculated ones.", "barriers_from_the_first_layer_into_the_second_eV": {"r²SCAN": {"electrons": -0.52, "holes": 0.09}, "HSE06": {"electrons": -0.494, "holes": 0.06}, "dielectric-dependent hybrid": {"electrons": -0.563, "holes": -0.071}, "that hybrid with spin–orbit coupling": {"electrons": -0.563, "holes": -0.071}}, "calculated_alignment": "between straddling and staggered, as one barrier is under 0.1 eV", "layers": [{"material": "β-Al₁.₂₅Ga₀.₇₅O₃", "is_an_ordered_model_of_an_alloy": true, "strains_along_the_cell_vectors_in_the_plane_percent": [0.0, 0.0], "principal_strains_in_the_plane_percent": [0.0, 0.0], "strain_along_the_growth_percent": -0.57, "mean_bonds_A": {"Al–O": 1.927, "Al–O in tetrahedra": 1.781, "Ga–O in tetrahedra": 1.835}, "electronic_permittivity_r2scan": 3.24, "share_of_exact_exchange": 0.308, "orbitals_of_the_edges_r2scan": {"valence": {"O 2p": 0.981, "Al 3p": 0.006, "Ga 4p": 0.006}, "conduction": {"O 2s": 0.307, "O 2p": 0.067, "Al 3s": 0.23, "Al 3p": 0.005, "Ga 4s": 0.38, "Ga 4p": 0.01}}, "gap_eV": {"r²SCAN": 4.235, "HSE06": 5.377, "dielectric-dependent hybrid": 6.737, "that hybrid with spin–orbit coupling": 6.737}, "structure_before_relaxing_A": {"symbols": ["O", "O", "O", "O", "O", "O", "O", "O", "O", "O", "O", "O", "Al", "Al", "Al", "Al", "Al", "Ga", "Ga", "Ga"], "cell": [[5.69, 0.0, 0.0], [-2.888699, 11.621361, 0.0], [0.0, 0.0, 2.958]], "positions": [[0.149265, 1.917525, 0.0], [2.703725, 2.010496, 0.0], [0.029535, 5.764195, 0.0], [2.771766, 5.857166, 0.0], [0.097576, 9.610866, 0.0], [2.652036, 9.703837, 0.0], [4.216115, 0.046485, 1.479], [1.541925, 3.800185, 1.479], [4.096386, 3.893156, 1.479], [-1.295085, 7.728205, 1.479], [1.259375, 7.821176, 1.479], [-1.414815, 11.574876, 1.479], [2.921182, 3.951263, 0.0], [-0.119882, 7.670099, 0.0], [1.324468, 1.859418, 1.479], [1.476833, 9.761944, 1.479], [4.263567, 1.045923, 0.0], [-1.462266, 10.575439, 0.0], [-0.017917, 4.764758, 1.479], [2.819217, 6.856603, 1.479]]}, "structure_after_relaxing_A": {"symbols": ["O", "O", "O", "O", "O", "O", "O", "O", "O", "O", "O", "O", "Al", "Al", "Al", "Al", "Al", "Ga", "Ga", "Ga"], "cell": [[5.69, 0.0, 0.0], [-2.888699, 11.621361, 0.0], [0.0, 0.0, 2.941221]], "positions": [[0.150549, 1.861105, 0.0], [2.727478, 1.99908, 0.0], [0.030215, 5.834666, 0.0], [2.775337, 5.778003, 0.0], [0.118045, 9.607314, 0.0], [2.59778, 9.730571, 0.0], [4.224219, 0.06163, 1.47061], [1.553228, 3.747979, 1.47061], [4.06484, 3.881593, 1.47061], [-1.25871, 7.746146, 1.47061], [1.246968, 7.859788, 1.47061], [-1.407403, 11.629872, 1.47061], [2.903118, 3.918399, 0.0], [-0.085425, 7.684966, 0.0], [1.33373, 1.841917, 1.47061], [1.442617, 9.802208, 1.47061], [4.267083, 1.048556, 0.0], [-1.47638, 10.563052, 0.0], [-0.021766, 4.75101, 1.47061], [2.827485, 6.865759, 1.47061]]}}, {"material": "β-Al₀.₇₅Ga₁.₂₅O₃", "is_an_ordered_model_of_an_alloy": true, "strains_along_the_cell_vectors_in_the_plane_percent": [-0.84, -0.92], "principal_strains_in_the_plane_percent": [-0.96, -0.82], "strain_along_the_growth_percent": -0.09, "mean_bonds_A": {"Al–O": 1.925, "Ga–O": 1.977, "Ga–O in tetrahedra": 1.834}, "electronic_permittivity_r2scan": 3.43, "share_of_exact_exchange": 0.291, "orbitals_of_the_edges_r2scan": {"valence": {"O 2p": 0.98, "Ga 4p": 0.008}, "conduction": {"O 2s": 0.313, "O 2p": 0.053, "Al 3s": 0.128, "Ga 4s": 0.496, "Ga 4p": 0.008}}, "gap_eV": {"r²SCAN": 3.805, "HSE06": 4.943, "dielectric-dependent hybrid": 6.103, "that hybrid with spin–orbit coupling": 6.104}, "structure_before_relaxing_A": {"symbols": ["O", "O", "O", "O", "O", "O", "O", "O", "O", "O", "O", "O", "Al", "Al", "Al", "Ga", "Ga", "Ga", "Ga", "Ga"], "cell": [[5.69, 0.0, 0.0], [-2.888699, 11.621361, 0.0], [0.0, 0.0, 3.007089]], "positions": [[0.149265, 1.917525, 0.0], [2.703725, 2.010496, 0.0], [0.029535, 5.764195, 0.0], [2.771766, 5.857166, 0.0], [0.097576, 9.610866, 0.0], [2.652036, 9.703837, 0.0], [4.216115, 0.046485, 1.503545], [1.541925, 3.800185, 1.503545], [4.096386, 3.893156, 1.503545], [-1.295085, 7.728205, 1.503545], [1.259375, 7.821176, 1.503545], [-1.414815, 11.574876, 1.503545], [2.921182, 3.951263, 0.0], [-0.119882, 7.670099, 0.0], [1.324468, 1.859418, 1.503545], [1.476833, 9.761944, 1.503545], [4.263567, 1.045923, 0.0], [-1.462266, 10.575439, 0.0], [-0.017917, 4.764758, 1.503545], [2.819217, 6.856603, 1.503545]]}, "structure_after_relaxing_A": {"symbols": ["O", "O", "O", "O", "O", "O", "O", "O", "O", "O", "O", "O", "Al", "Al", "Al", "Ga", "Ga", "Ga", "Ga", "Ga"], "cell": [[5.69, 0.0, 0.0], [-2.888699, 11.621361, 0.0], [0.0, 0.0, 2.988161]], "positions": [[0.201806, 1.948724, 0.0], [2.680876, 2.050737, 0.0], [0.009386, 5.801218, 0.0], [2.77587, 5.77902, 0.0], [0.078107, 9.563183, 0.0], [2.678513, 9.676139, 0.0], [4.224963, 0.052344, 1.49408], [1.559701, 3.784884, 1.49408], [4.052059, 3.875562, 1.49408], [-1.264488, 7.695537, 1.49408], [1.220147, 7.780746, 1.49408], [-1.416266, 11.664707, 1.49408], [2.896753, 3.947461, 0.0], [-0.120386, 7.645602, 0.0], [1.350328, 1.889858, 1.49408], [1.46871, 9.75757, 1.49408], [4.279477, 1.106868, 0.0], [-1.448671, 10.609102, 0.0], [-0.033928, 4.747657, 1.49408], [2.82005, 6.836696, 1.49408]]}}], "superlattice": {"thicknesses_A": {"β-Al₀.₇₅Ga₁.₂₅O₃": 10.5, "β-Al₁.₂₅Ga₀.₇₅O₃": 10.3}, "atoms_held": [2, 5, 9, 12, 16, 19, 22, 25, 29, 32, 36, 39, 44, 47, 50, 53, 58, 61, 64, 67, 71, 74, 78, 81, 85, 88, 93, 96, 100, 103, 107, 110, 113, 116, 121, 124, 127, 130, 135, 138], "structure_before_relaxing_A": {"symbols": ["O", "O", "O", "O", "O", "O", "O", "O", "O", "O", "O", "O", "O", "O", "O", "O", "O", "O", "O", "O", "O", "O", "O", "O", "O", "O", "O", "O", "O", "O", "O", "O", "O", "O", "O", "O", "O", "O", "O", "O", "O", "O", "Al", "Al", "Al", "Al", "Al", "Al", "Al", "Al", "Al", "Al", "Ga", "Ga", "Ga", "Ga", "Ga", "Ga", "Ga", "Ga", "Ga", "Ga", "Ga", "Ga", "Ga", "Ga", "Ga", "Ga", "Ga", "Ga", "O", "O", "O", "O", "O", "O", "O", "O", "O", "O", "O", "O", "O", "O", "O", "O", "O", "O", "O", "O", "O", "O", "O", "O", "O", "O", "O", "O", "O", "O", "O", "O", "O", "O", "O", "O", "O", "O", "O", "O", "O", "O", "Al", "Al", "Al", "Al", "Al", "Al", "Al", "Al", "Al", "Al", "Al", "Al", "Al", "Al", "Al", "Al", "Al", "Ga", "Ga", "Ga", "Ga", "Ga", "Ga", "Ga", "Ga", "Ga", "Ga", "Ga"], "cell": [[5.69, 0.0, 0.0], [-2.888699, 11.621361, 0.0], [0.0, 0.0, 20.752837]], "positions": [[0.201806, 1.948724, 0.0], [0.201806, 1.948724, 2.988161], [0.201806, 1.948724, 5.976322], [0.201806, 1.948724, 8.964483], [2.680876, 2.050737, 2.988161], [2.680876, 2.050737, 5.976322], [2.680876, 2.050737, 8.964483], [0.009386, 5.801218, 0.0], [0.009386, 5.801218, 2.988161], [0.009386, 5.801218, 5.976322], [0.009386, 5.801218, 8.964483], [2.77587, 5.77902, 2.988161], [2.77587, 5.77902, 5.976322], [2.77587, 5.77902, 8.964483], [0.078107, 9.563183, 0.0], [0.078107, 9.563183, 2.988161], [0.078107, 9.563183, 5.976322], [0.078107, 9.563183, 8.964483], [2.678513, 9.676139, 2.988161], [2.678513, 9.676139, 5.976322], [2.678513, 9.676139, 8.964483], [4.224963, 0.052344, 1.49408], [4.224963, 0.052344, 4.482241], [4.224963, 0.052344, 7.470402], [1.559701, 3.784884, 1.49408], [1.559701, 3.784884, 4.482241], [1.559701, 3.784884, 7.470402], [1.559701, 3.784884, 10.458563], [4.052059, 3.875562, 1.49408], [4.052059, 3.875562, 4.482241], [4.052059, 3.875562, 7.470402], [-1.264488, 7.695537, 1.49408], [-1.264488, 7.695537, 4.482241], [-1.264488, 7.695537, 7.470402], [-1.264488, 7.695537, 10.458563], [1.220147, 7.780746, 1.49408], [1.220147, 7.780746, 4.482241], [1.220147, 7.780746, 7.470402], [1.472433, 0.043346, 1.49408], [1.472433, 0.043346, 4.482241], [1.472433, 0.043346, 7.470402], [1.472433, 0.043346, 10.458563], [2.896753, 3.947461, 0.0], [2.896753, 3.947461, 2.988161], [2.896753, 3.947461, 5.976322], [2.896753, 3.947461, 8.964483], [-0.120386, 7.645602, 2.988161], [-0.120386, 7.645602, 5.976322], [-0.120386, 7.645602, 8.964483], [1.350328, 1.889858, 1.49408], [1.350328, 1.889858, 4.482241], [1.350328, 1.889858, 7.470402], [1.46871, 9.75757, 1.49408], [1.46871, 9.75757, 4.482241], [1.46871, 9.75757, 7.470402], [1.46871, 9.75757, 10.458563], [4.279477, 1.106868, 0.0], [4.279477, 1.106868, 2.988161], [4.279477, 1.106868, 5.976322], [4.279477, 1.106868, 8.964483], [-1.448671, 10.609102, 2.988161], [-1.448671, 10.609102, 5.976322], [-1.448671, 10.609102, 8.964483], [-0.033928, 4.747657, 1.49408], [-0.033928, 4.747657, 4.482241], [-0.033928, 4.747657, 7.470402], [2.82005, 6.836696, 1.49408], [2.82005, 6.836696, 4.482241], [2.82005, 6.836696, 7.470402], [2.82005, 6.836696, 10.458563], [0.150549, 1.861105, 11.929174], [0.150549, 1.861105, 14.870395], [0.150549, 1.861105, 17.811616], [2.727478, 1.99908, 11.929174], [2.727478, 1.99908, 14.870395], [2.727478, 1.99908, 17.811616], [2.727478, 1.99908, 0.0], [0.030215, 5.834666, 11.929174], [0.030215, 5.834666, 14.870395], [0.030215, 5.834666, 17.811616], [2.775337, 5.778003, 11.929174], [2.775337, 5.778003, 14.870395], [2.775337, 5.778003, 17.811616], [2.775337, 5.778003, 0.0], [0.118045, 9.607314, 11.929174], [0.118045, 9.607314, 14.870395], [0.118045, 9.607314, 17.811616], [2.59778, 9.730571, 11.929174], [2.59778, 9.730571, 14.870395], [2.59778, 9.730571, 17.811616], [2.59778, 9.730571, 0.0], [4.224219, 0.06163, 10.458563], [4.224219, 0.06163, 13.399784], [4.224219, 0.06163, 16.341005], [4.224219, 0.06163, 19.282226], [1.553228, 3.747979, 13.399784], [1.553228, 3.747979, 16.341005], [1.553228, 3.747979, 19.282226], [4.06484, 3.881593, 10.458563], [4.06484, 3.881593, 13.399784], [4.06484, 3.881593, 16.341005], [4.06484, 3.881593, 19.282226], [-1.25871, 7.746146, 13.399784], [-1.25871, 7.746146, 16.341005], [-1.25871, 7.746146, 19.282226], [1.246968, 7.859788, 10.458563], [1.246968, 7.859788, 13.399784], [1.246968, 7.859788, 16.341005], [1.246968, 7.859788, 19.282226], [1.481296, 0.008511, 13.399784], [1.481296, 0.008511, 16.341005], [1.481296, 0.008511, 19.282226], [2.903118, 3.918399, 11.929174], [2.903118, 3.918399, 14.870395], [2.903118, 3.918399, 17.811616], [-0.085425, 7.684966, 11.929174], [-0.085425, 7.684966, 14.870395], [-0.085425, 7.684966, 17.811616], [-0.085425, 7.684966, 0.0], [1.33373, 1.841917, 10.458563], [1.33373, 1.841917, 13.399784], [1.33373, 1.841917, 16.341005], [1.33373, 1.841917, 19.282226], [1.442617, 9.802208, 13.399784], [1.442617, 9.802208, 16.341005], [1.442617, 9.802208, 19.282226], [4.267083, 1.048556, 11.929174], [4.267083, 1.048556, 14.870395], [4.267083, 1.048556, 17.811616], [-1.47638, 10.563052, 11.929174], [-1.47638, 10.563052, 14.870395], [-1.47638, 10.563052, 17.811616], [-1.47638, 10.563052, 0.0], [-0.021766, 4.75101, 10.458563], [-0.021766, 4.75101, 13.399784], [-0.021766, 4.75101, 16.341005], [-0.021766, 4.75101, 19.282226], [2.827485, 6.865759, 13.399784], [2.827485, 6.865759, 16.341005], [2.827485, 6.865759, 19.282226]]}, "structure_after_relaxing_A": {"symbols": ["O", "O", "O", "O", "O", "O", "O", "O", "O", "O", "O", "O", "O", "O", "O", "O", "O", "O", "O", "O", "O", "O", "O", "O", "O", "O", "O", "O", "O", "O", "O", "O", "O", "O", "O", "O", "O", "O", "O", "O", "O", "O", "Al", "Al", "Al", "Al", "Al", "Al", "Al", "Al", "Al", "Al", "Ga", "Ga", "Ga", "Ga", "Ga", "Ga", "Ga", "Ga", "Ga", "Ga", "Ga", "Ga", "Ga", "Ga", "Ga", "Ga", "Ga", "Ga", "O", "O", "O", "O", "O", "O", "O", "O", "O", "O", "O", "O", "O", "O", "O", "O", "O", "O", "O", "O", "O", "O", "O", "O", "O", "O", "O", "O", "O", "O", "O", "O", "O", "O", "O", "O", "O", "O", "O", "O", "O", "O", "Al", "Al", "Al", "Al", "Al", "Al", "Al", "Al", "Al", "Al", "Al", "Al", "Al", "Al", "Al", "Al", "Al", "Ga", "Ga", "Ga", "Ga", "Ga", "Ga", "Ga", "Ga", "Ga", "Ga", "Ga"], "cell": [[5.69, 0.0, 0.0], [-2.888699, 11.621361, 0.0], [0.0, 0.0, 20.752837]], "positions": [[0.192621, 1.931623, 0.013561], [0.201016, 1.946288, 2.991086], [0.201806, 1.948724, 5.976322], [0.202233, 1.941596, 8.958907], [2.679771, 2.048272, 2.991474], [2.680876, 2.050737, 5.976322], [2.67957, 2.046211, 8.954363], [0.018971, 5.818552, 0.018114], [0.009806, 5.809114, 2.991914], [0.009386, 5.801218, 5.976322], [0.01213, 5.809472, 8.955201], [2.775799, 5.780718, 2.989647], [2.77587, 5.77902, 5.976322], [2.775296, 5.778143, 8.956717], [0.099279, 9.58607, -0.038123], [0.08261, 9.564336, 2.988576], [0.078107, 9.563183, 5.976322], [0.085689, 9.572745, 8.962427], [2.678711, 9.671888, 2.983425], [2.678513, 9.676139, 5.976322], [2.673579, 9.686314, 8.968569], [4.220753, 0.049024, 1.492245], [4.224963, 0.052344, 4.482241], [4.226029, 0.055853, 7.477144], [1.55853, 3.781983, 1.498633], [1.559701, 3.784884, 4.482241], [1.559662, 3.785657, 7.469434], [1.557292, 3.768021, 10.458476], [4.05439, 3.8811, 1.507006], [4.052059, 3.875562, 4.482241], [4.053383, 3.8761, 7.46421], [-1.263441, 7.720507, 1.494812], [-1.264488, 7.695537, 4.482241], [-1.265061, 7.70339, 7.468965], [-1.263246, 7.722606, 10.447211], [1.225829, 7.793098, 1.493699], [1.220147, 7.780746, 4.482241], [1.221549, 7.784455, 7.467366], [1.466732, 0.028974, 1.503286], [1.472433, 0.043346, 4.482241], [1.473727, 0.044003, 7.461973], [1.476242, 0.025148, 10.437592], [2.898085, 3.940981, 0.021142], [2.896219, 3.945742, 2.992495], [2.896753, 3.947461, 5.976322], [2.89782, 3.941851, 8.952784], [-0.116951, 7.653246, 2.992004], [-0.120386, 7.645602, 5.976322], [-0.111676, 7.655188, 8.95729], [1.347565, 1.878534, 1.497388], [1.350328, 1.889858, 4.482241], [1.350227, 1.888195, 7.469488], [1.476579, 9.764582, 1.481409], [1.46871, 9.75757, 4.482241], [1.468237, 9.763483, 7.469247], [1.471414, 9.784976, 10.465094], [4.272638, 1.077727, -0.0217], [4.278422, 1.105613, 2.984223], [4.279477, 1.106868, 5.976322], [4.277896, 1.103077, 8.981067], [-1.447096, 10.602434, 2.997378], [-1.448671, 10.609102, 5.976322], [-1.447211, 10.603313, 8.945451], [-0.031072, 4.750256, 1.503209], [-0.033928, 4.747657, 4.482241], [-0.033665, 4.747052, 7.46698], [2.827038, 6.843765, 1.5023], [2.82005, 6.836696, 4.482241], [2.821198, 6.8396, 7.46613], [2.826767, 6.845442, 10.441723], [0.158867, 1.881, 11.927417], [0.150549, 1.861105, 14.870395], [0.150227, 1.87095, 17.812807], [2.726999, 2.011699, 11.922007], [2.727478, 1.99908, 14.870395], [2.728579, 2.005376, 17.81672], [2.681514, 2.040559, 0.018466], [0.02122, 5.819152, 11.921453], [0.030215, 5.834666, 14.870395], [0.027611, 5.827847, 17.814209], [2.777795, 5.775871, 11.925279], [2.775337, 5.778003, 14.870395], [2.777423, 5.779602, 17.812699], [2.775126, 5.782306, 0.01366], [0.10031, 9.588352, 11.974163], [0.118045, 9.607314, 14.870395], [0.113416, 9.600855, 17.806701], [2.64034, 9.703595, 11.992511], [2.59778, 9.730571, 14.870395], [2.606153, 9.718818, 17.7993], [2.637856, 9.707796, -0.057805], [4.228257, 0.0858, 10.506564], [4.227333, 0.066325, 13.402354], [4.224219, 0.06163, 16.341005], [4.223508, 0.027763, 19.223814], [1.554785, 3.751212, 13.403854], [1.553228, 3.747979, 16.341005], [1.55576, 3.766253, 19.273804], [4.058021, 3.877408, 10.433616], [4.064691, 3.874667, 13.394916], [4.06484, 3.881593, 16.341005], [4.059546, 3.878736, 19.296843], [-1.258044, 7.727287, 13.404078], [-1.25871, 7.746146, 16.341005], [-1.257656, 7.721879, 19.283317], [1.227132, 7.797537, 10.446738], [1.243119, 7.848961, 13.40362], [1.246968, 7.859788, 16.341005], [1.24239, 7.845219, 19.281153], [1.487211, 0.02166, 13.401737], [1.481296, 0.008511, 16.341005], [1.479707, 0.030508, 19.292895], [2.901912, 3.928481, 11.919671], [2.903118, 3.918399, 14.870395], [2.901678, 3.927693, 17.815658], [-0.09913, 7.666937, 11.928179], [-0.085425, 7.684966, 14.870395], [-0.090649, 7.676624, 17.811315], [-0.103628, 7.665329, 0.010064], [1.344394, 1.869524, 10.457587], [1.336721, 1.851858, 13.404293], [1.33373, 1.841917, 16.341005], [1.341956, 1.865614, 19.275738], [1.43923, 9.795506, 13.414279], [1.442617, 9.802208, 16.341005], [1.441861, 9.778014, 19.261647], [4.273251, 1.08095, 11.955821], [4.267083, 1.048556, 14.870395], [4.268171, 1.058555, 17.794981], [-1.461752, 10.58572, 11.92339], [-1.47638, 10.563052, 14.870395], [-1.476097, 10.570417, 17.823516], [-1.460264, 10.58713, 0.016823], [-0.027911, 4.747793, 10.440478], [-0.023499, 4.750211, 13.399714], [-0.021766, 4.75101, 16.341005], [-0.027685, 4.750374, 19.290756], [2.823739, 6.864046, 13.397876], [2.827485, 6.865759, 16.341005], [2.823434, 6.861845, 19.288399]]}}, "run_times": ["r²SCAN relaxation of a strained layer in the DFT code, 2 runs (20 atoms): 28 to 37 s each on 16 vCPUs (AMD EPYC).", "r²SCAN bands and permittivity of a strained layer in the DFT code, 2 runs (20 atoms): 115 to 121 s each on 16 vCPUs (Intel Xeon).", "r²SCAN, HSE06, dielectric-dependent hybrid and spin–orbit levels of a strained layer in the DFT code, 2 runs (20 atoms): 102 to 119 s each on 16 vCPUs (AMD EPYC, Intel Xeon).", "r²SCAN relaxation of the superlattice (140 atoms): 77 s on 16 vCPUs (AMD EPYC)."]}